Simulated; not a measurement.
{"formula": "Ba3AmTa2O9", "space_group": "P-3m1", "property": "orbital make-up of the electronic states", "method": {"name": "r²SCAN, with Löwdin's projections of the states", "program": "our DFT code", "known_error": "In our tests on 61 crystals, our DFT code and VASP agreed within 0.05 eV on a centre and 1 point on a share nine times in ten, but another choice of orbitals often changes a share by 10 to 60% of itself, and typically moves a centre by 0.1 eV, or by 0.3 for an early metal's d and 0.7 for a metal's p."}, "notes": ["Our DFT code projects the states on free atoms' orbitals, made orthogonal by Löwdin's method, and our own script averages over energy, so counts and shares are approximate.", "A shell's centre is the mean energy of the middle 80% of its filled states, over all its element's atoms, and its marks are the means around their 10% and 90% points. Its count includes its share of the bonds, so a formally empty shell has one too.", "What a shell has below the lowest energy that is counted, as in the 2s bands of N, O and F, is left out, so its count can be short.", "Energies are from the Fermi level, and states are counted down to −12 eV, or −17 for Ba 5p. A shell may have gaps between its marks, so its centre is a mean and needn't be a level. Weight in a distant band can pull a mark far out, and the centre too.", "In reality the 5f states of Am are much changed by spin–orbit coupling and by correlation, which are left out, so their figures are only a rough guide.", "Densities of states are of both spins, and are converged to about 5%, except beside narrow peaks and in dips. Those at the Fermi level are averaged over about 0.1 eV, so beside a steep edge they take in its tail.", "The rest of the states lies in shells that aren't named, such as most elements' outer s, or in no orbital, as between the atoms. Most metals' empty p shells aren't projected on, so their neighbours' counts and shares take in part of that weight.", "The empty d shell of Ba is projected on for the shares, and not for the counts.", "The d shells of Ba and Am are wide enough to take in part of the neighbours' states, so their weight in the filled states and at the Fermi level can be too high.", "These states are calculated without spin–orbit coupling, which would split Ba 5p and Ta 5d.", "The remaining notes are on the crystal's structure and ground state.", "Nearly all the compounds of Am from which the hull is built are copies of like elements' compounds, so a missing competing phase is likelier than usual.", "A partly filled 5f shell has several states in r²SCAN, and a calculation can end in one that is up to 0.1 eV per atom above the lowest, with another gap and another ranking of the magnetic orders. In our tests against measurement, r²SCAN bound trivalent americium too weakly, by about 0.8 eV for each Am atom, and tetravalent by 0.4. So it can make americium divalent where it really isn't.", "The ground state's moments on americium are the spins alone, without the orbital moments that spin–orbit coupling brings. In trivalent americium, the usual kind, the orbital moment cancels the spin, so americium may really have no moment.", "r²SCAN puts the filled 5f levels of americium too high and the empty ones too low, which can close a gap, and then makes its magnetic order unreliable.", "Without a U, r²SCAN can turn an insulating oxide or halide with moments into a metal.", "r²SCAN can give a metal moments that are too large, or that the real one lacks, and can choose the wrong order."], "caution": "Some of these results are doubtful; see the notes after them.", "structure": {"cell": {"a": 5.968, "c": 7.471}, "sites": [["Ba", "1a", 0, 0, 0], ["Ba", "2d", "1/3", "2/3", 0.3216], ["Am", "1b", 0, 0, 0.5], ["Ta", "2d", "1/3", "2/3", 0.8382], ["O", "3e", 0.5, 0, 0], ["O", "6i", 0.1785, 0.8215, 0.6942]], "relaxed_in": "r²SCAN", "starting_structure": "a guess, made by putting other elements into another crystal's structure, with its cell estimated from like compounds, by learned potentials and a fit to DFT's volumes"}, "values": {"filled_shells": {"Ba 5p": {"electrons_per_atom": 5.9, "centre_eV": -14.58, "lower_mark_eV": -14.9, "upper_mark_eV": -13.7}, "Am 6d": {"electrons_per_atom": 1.1, "centre_eV": -5.91, "lower_mark_eV": -7.5, "upper_mark_eV": -4.2}, "Am 5f": {"electrons_per_atom": 6.7, "centre_eV": -0.33, "lower_mark_eV": -1.8, "upper_mark_eV": -0.1}, "Ta 5d": {"electrons_per_atom": 2.4, "centre_eV": -6.8, "lower_mark_eV": -7.8, "upper_mark_eV": -3.9}, "O 2p": {"electrons_per_atom": 5.0, "centre_eV": -5.51, "lower_mark_eV": -7.4, "upper_mark_eV": -4.2}}, "states_at_the_fermi_level_per_eV_per_atom": 0.22, "mean_states_per_eV_per_atom_in_ranges_from_the_fermi_level": {"−1.5 to 0 eV": 0.31, "−0.3 to 0 eV": 0.7, "0 to 0.3 eV": 0.078, "0 to 1.5 eV": 0.25}, "shares_at_the_fermi_level_percent": {"Am 5f": 82, "Ta 5d": 7, "O 2p": 5, "Ba 5d": 2, "Am 6d": 1, "the rest": 2}, "states_at_the_fermi_level_per_eV_per_atom_of_its_element": {"Ba 5d": 0.027, "Am 6d": 0.04, "Am 5f": 2.65, "Ta 5d": 0.11, "O 2p": 0.019}}, "ground_state": {"method": "r²SCAN", "program": "our DFT code", "energy_above_hull_meV_per_atom": 8, "magnetic_order": "ferromagnetic"}, "notes_on_the_results": {"notes": ["Averaged over about 0.1 eV, the curve that gives the ranges' means has 0.564 at its own Fermi level, so the figures at the Fermi level depend much on how the states are smeared and sampled.", "Within 1.5 eV of the Fermi level the density of states, per eV and atom and averaged over about 0.1 eV, is highest (0.97) at −0.45 eV. It stays above half of that from −0.58 to −0.28 eV. Unaveraged, it is under 0.002, as in a gap or a very light band, from about −3.80 to −0.60 eV.", "The remaining notes are on the crystal's structure and ground state.", "Spin–orbit coupling takes the ground state's density of states at the Fermi level from 0.22 to 0.08 per eV per atom."]}, "run_times": {"this_property": ["Our DFT code, r²SCAN single point with density of states, 2 runs (15 atoms, 245 k-points, 1,521-point k-mesh for the density of states, spin-polarised): 1.8 to 2.4 min each on 16 vCPUs (Intel Xeon).", "Of these, the runs added for the analysis of the shells (methods run: r²SCAN) used 28 vCPU-minutes.", "Of these, the runs added for the analysis of the Fermi level (methods run: r²SCAN) used 39 vCPU-minutes.", "A calculation may also rest on runs that weren't added for it."]}}